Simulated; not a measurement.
{"title": "Y dissolved in TiC", "series": ["Guests in TiC, on the Ti site", "Y in conducting carbides, on a metal's site"], "method": "Plane-wave PAW DFT in our DFT code, in a neutral periodic cell of the ideal crystal, of fixed size, at 0 K, with no zero-point energy or spin–orbit coupling. The learned potentials PET-MAD-S 1.6 and PET-OMat-S 1.0 proposed starting structures, and give none of the values. r²SCAN relaxed them with quicker settings: a 2×2×2 k-mesh, a smearing of 0.2 eV, coarser grids, larger cores for a host's late metals, and plane waves that fade out around 390 eV. r²SCAN's energies are single points at those structures, on a 6×6×6 mesh (interpolated from a coarser one) with that cutoff at 390 eV and a search for lower electronic and magnetic states, and are extrapolated from a smearing of 0.1 eV to none. PBEsol, RPBE and optB86b-vdW gave single points on the coarse mesh, with spin only where r²SCAN has moments and with those structures stretched to each one's own lattice, and take r²SCAN's correction for the mesh.", "definitions": "A solution energy is that of putting one guest atom in the crystal, and is positive where that costs energy. The guest comes from hexagonal close-packed Y. A removed host atom goes to a reservoir at either of two limits. Each is where the host meets that pure element (hexagonal close-packed Ti; diamond) or, if that comes first, where the other element's vacancies cost nothing. Each method has its own limits, which are named as in r²SCAN. These are outer bounds, which ignore antisites, the host's other compounds and any that the guest would form. A relaxation volume is by how much the defect would swell a free crystal, from the cell's pressure. The strain energy is roughly what that swelling would take off the solution energy, and hasn't been taken off. A route's highest saddle includes the making of any vacancy, and so is its activation energy in equilibrium, along its easiest direction. Routes and sites that aren't listed aren't compared, and may be lower.", "known_errors": "These solution energies haven't been checked against measurements. In compounds, activation energies were on average 51% off the measured ones, and 9 of 10 were too high. That misses our mark for the values. In tests, a final mesh 1.6 times as dense moved 9 solution energies by 0.03 eV on average (0.9% of their size, and 0.06 eV at most). Cells of twice the size moved 15 solution energies by 0.05 eV on average (1.4% of their size, and 0.19 eV at most). VASP in our DFT code's place moved 9 solution energies by 0.01 eV on average (0.3% of their size, and 0.03 eV at most).", "doubts": ["Some of these results are doubtful; see the notes after them."], "host": {"name": "TiC", "structure": "rock salt", "space_group": "Fm-3m (225)", "r²SCAN lattice constants, Å": [4.328, 4.328, 4.328], "r²SCAN bulk modulus, GPa": 263, "supercell": "128 sites, at least 12.24 Å from their images", "formation energy, eV per atom": {"r²SCAN": -1.04, "PBEsol": -0.93, "RPBE": -0.88, "optB86b-vdW": -0.97}, "r²SCAN mean Bader charges, e": {"Ti": 1.79, "C": -1.79}, "r²SCAN chemical potentials, in eV from the pure elements'": {"Ti-rich (where C vacancies cost nothing)": {"Ti": -1.29, "C": -0.8}, "C-rich": {"Ti": -2.09, "C": 0.0}}}, "sites": {"on the Ti site": {"solution energy, eV": {"against pure Ti": {"r²SCAN": 3.46, "PBEsol": 3.44, "RPBE": 3.22, "optB86b-vdW": 3.27}, "Ti-rich (where C vacancies cost nothing)": {"r²SCAN": 2.17, "PBEsol": 2.25, "RPBE": 1.96, "optB86b-vdW": 2.2}, "C-rich": {"r²SCAN": 1.37, "PBEsol": 1.58, "RPBE": 1.46, "optB86b-vdW": 1.33}}, "agreement": "r²SCAN, PBEsol, RPBE and optB86b-vdW put its value against pure Ti from 3.22 to 3.46 eV, a spread of 7% of r²SCAN's value.", "in r²SCAN": {"guest's nearest atoms' distances, Å": {"C": [2.29, 2.29, 2.29, 2.29, 2.29, 2.29]}, "guest's Bader charge, e": 1.7, "guest's Bader volume, Å³": 11.0, "guest's moment, μB": 0.0, "relaxation volume, Å³": 10.9, "those distances in the perfect crystal, Å": {"C": [2.16, 2.16, 2.16, 2.16, 2.16, 2.16]}, "guest's distance from the site, Å": 0.0, "largest move of a host atom, Å": 0.13, "strain energy of the fixed cell, eV": 0.07, "atoms around the guest (x y z from it, Å)": "C 2.29 0.00 0.00; C 0.00 2.29 0.00; C 0.00 -2.29 0.00; C -2.29 0.00 0.00; C 0.00 0.00 2.29; C 0.00 0.00 -2.29; Ti 2.19 0.00 -2.19; Ti 0.00 2.19 -2.19; Ti 2.19 -2.19 0.00; Ti 0.00 -2.19 2.19; Ti -2.19 0.00 2.19; Ti -2.19 2.19 0.00; Ti 2.19 2.19 0.00; Ti 2.19 0.00 2.19; Ti 0.00 2.19 2.19; Ti 0.00 -2.19 -2.19; Ti -2.19 0.00 -2.19; Ti -2.19 -2.19 0.00"}}}, "compared": {"Ti-rich (where C vacancies cost nothing)": {"each route's highest saddle over the guest on its lowest site, eV": {"by Ti vacancies": {"r²SCAN": 9.56, "PBEsol": 9.24, "RPBE": 8.32, "optB86b-vdW": 9.55}}}, "C-rich": {"each route's highest saddle over the guest on its lowest site, eV": {"by Ti vacancies": {"r²SCAN": 8.76, "PBEsol": 8.57, "RPBE": 7.82, "optB86b-vdW": 8.69}}}}, "notes_on_the_results": {"doubts": ["The route by Ti vacancies has doubts, which its own record lists."]}, "run_times": ["r²SCAN relaxation of the perfect supercell, in our DFT code (128 atoms): 61 s on 16 vCPUs (AMD EPYC).", "r²SCAN single points at the full cutoff, on the fine mesh with a search for lower electronic states, and on the coarse mesh, in our DFT code (128 atoms): 355 s on 32 vCPUs (AMD EPYC).", "single points in PBEsol, RPBE, optB86b-vdW, in our DFT code (128 atoms): 114 s on 8 vCPUs (AMD EPYC).", "relaxations of a reference crystal or molecule in each functional, in our DFT code, 8 runs (2 to 8 atoms): 4 to 22 s each on 8 vCPUs (AMD EPYC, Intel Xeon).", "a search for single sites' forms with the learned potential PET-OMat-S 1.0, which only proposes structures (128 atoms): 70 s on 4 vCPUs (AMD EPYC).", "r²SCAN relaxations of one site, in our DFT code (128 atoms): 92 s on 8 vCPUs (Intel Xeon 6975P-C).", "r²SCAN single points at the full cutoff, on the fine mesh with a search for lower electronic states, and on the coarse mesh, in our DFT code (128 atoms): 38 s on one H100.", "single points in PBEsol, RPBE, optB86b-vdW, in our DFT code (128 atoms): 11 s on one H100."]}